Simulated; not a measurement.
{"formula": "KMgF3", "space_group": "Pm-3m", "property": "the electronic and static permittivities, Born charges and optical vibrations at Γ", "method": {"name": "the dielectric response, starting from the crystal as relaxed in PBE", "program": "our DFT code", "run_in": "PBE", "as_run": ["Our DFT code calculated the response to a field and the vibrations at Γ by perturbation theory in PBE, for the relaxed crystal."], "by_quantity": ["birefringence: PBE, of the electrons alone, at long wavelengths; in size", "refractive index: PBE, of the electrons alone, at long wavelengths"], "in_general": "Perturbation theory gives the electronic permittivity and, except in most magnets, the Born charges. Where it can't take the ground state's functional, another stands in. Harmonic vibrations give the ions' part. Against measurements, r²SCAN's electronic permittivity was typically 5% off (HSE06's 2%), at worst 31% high or 66% low, and the top frequency 3%. Across 120 crystals, r²SCAN's static permittivity was typically 4% off below 20, and 21% above. Our DFT code gives the electrons' response and force constants. A repeat uses VASP. Our own scripts take slopes where runs give only forces or Berry phases, impose symmetry and sum rules, find the modes, and apply Gonze and Lee's formulas."}, "notes": ["Our DFT code calculated the response to a field and the vibrations at Γ by perturbation theory in PBE, for the relaxed crystal."], "structure": {"cell": {"a": 4.054}, "sites": [["K", "1a", 0, 0, 0], ["Mg", "1b", 0.5, 0.5, 0.5], ["F", "3c", 0, 0.5, 0.5]], "relaxed_in": "PBE", "starting_structure": "a measured one from the Crystallography Open Database"}, "values": {"electronic_permittivity": 2.07, "static_permittivity": 7.2, "refractive_index": 1.439, "birefringence": 0, "lowest_optical_vibration_at_Γ_in_cm⁻¹": 139, "highest_vibration_at_Γ_without_the_longitudinal_shift_in_cm⁻¹": 420, "highest_vibration_at_Γ_with_the_longitudinal_shift_in_cm⁻¹": 519}, "notes_on_the_results": {"notes": ["Electronic permittivity ε∞, with the ions held: 2.07. Well below the gap and above the vibrations, the mean gives a refractive index of 1.439.", "Born charges in e, as means over directions: K +1.18, Mg +2.02, F −1.07 (principal values −1.30, −0.95 and −0.95).", "Static permittivity, with the ions free and the cell held: 7.25. Of the 5.18 that the ions add to the mean, 3.10 comes from the vibration at 139 cm⁻¹ (kinetic energy 67% K and 28% F), 1.42 from that at 280 cm⁻¹ (51% F and 48% Mg) and 0.66 from that at 420 cm⁻¹ (74% F and 26% Mg). The polar vibrations' mean frequency, weighted by what each adds and taken over inverse squares, is 168 cm⁻¹.", "Optical vibrations at Γ, without the longitudinal shift, in cm⁻¹: 139* (×3), 180 (×3), 280* (×3), 420* (×3). Those marked * are infrared-active. The lowest one's kinetic energy is 67% K and 28% F, and the highest one's 74% F and 26% Mg. With the field that a long polar wave brings, the highest frequency in any direction is 519 cm⁻¹, and that vibration's kinetic energy is 50% F and 48% Mg."]}, "run_times": {"this_calculation": ["Our DFT code, PBE DFPT Γ-point phonons, permittivity and Born charges with their ground state (5 atoms, 128 k-points): 9 s on 4 vCPUs (Intel Xeon)."]}}